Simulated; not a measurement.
{"material": "Zr on AlSb(001)", "family": "semiconductors under one contact", "design": {"semiconductor": "AlSb", "face": "(001)", "contact": "Zr"}, "name": "Zr on AlSb(001)", "semiconductor": "AlSb", "semiconductor_face": "(001)", "contact": "Zr", "contact_structure": "hcp", "contact_space_group": "P6_3/mmc", "spin": "none, so any magnetic order is left out", "terminating_element": null, "segregated_element": null, "method": "Periodic cells of alternating semiconductor and contact, each with two interfaces and its own orientation of the contact, which takes the strain. The learned potential PET-MAD chose each cell's endings and arrangement. Our DFT code then relaxed all but the semiconductor's middle in r²SCAN (PAW, 480 eV). A barrier joins r²SCAN's Fermi level to the bulk's HSE06 band edges through the electrostatic potential in that middle, with spin–orbit coupling in the valence edge. It and the interface energy are means of the cell's two interfaces. The interface energy is against the bulk semiconductor and the strained contact, whose strain energy is the learned potential's, at the chemical potentials given, which are in the middle of any range that is left free, and against the pure element for any added atoms. That with no reservoir has each cell at the potentials that favour it least, of those that the two crystals allow. A relaxation has settled once its forces are under 0.12 eV/Å and the next step promises under 0.03 eV, or once they are under 0.35 eV/Å and two steps have gained under 0.03 eV.", "check_against_measurements": {"summary": "The calculated electron barriers were compared with 84 published values, for cleanly laid metals and a few silicides on 16 semiconductors, and their difference between two semiconductors under one contact was 0.42 eV off (root mean square), or 0.38 eV without two partly finished cases. Diamond, SiC, GaN and ZnO were then set aside, as their barriers had been 0.6 to 1.2 eV off in separate checks of changing the contact, and on the other eleven it was 0.30 eV off, against 0.58 eV for predicting none, with barriers that were 0.16 eV too low on average, and nearly 0.4 eV on ZnS, ZnTe and CdTe. The difference between two contacts on one III–V crystal was worse than predicting none, and so was that between two nitrides or other such compounds on Si or Ge. On Ge, counting a later comparison, six of the seven contacts that were calculated under 0.35 eV measure 0.49 to 0.60. The ordered alloys, InAs, GaSb, AlSb, AlP, BP, BAs, BeTe, CdSe, the polar faces of CdS, compound contacts on any of these but Si and Ge, hole barriers, interface energies and the effect of changing the face are unchecked.", "properties": {"electron barrier": {"bar": "missed, with an error in a change of 0.42 eV, against a bar of 0.40 and 1.50 for predicting no change, once two partly finished cases are counted", "least_change_taken_as_resolved": "0.45 eV"}}, "failed": {"a barrier's change between two contacts on one III–V crystal": "an error in a change of 0.22 eV, against a bar of 0.40 and 0.17 for predicting no change", "a barrier's change between two nitrides or other such compounds on Si or Ge": "an error in a change of 0.36 eV, against a bar of 0.40 and 0.26 for predicting no change"}}, "notes": ["every interface is clean and at 0 K; the search lets the outer 3 to 4 Å of each crystal mix, which for a reactive metal can take up most or all of the contact, as that may be only 11 Å thick", "the search is short and can miss the lowest arrangement, and the barriers have no image lowering or band bending", "the k-mesh is shifted to leave out the zone's centre, so states at a band's very edge aren't sampled; a negative barrier means that the Fermi level lies in the band, and its size is rough", "VASP supplied the band edges' small steps from the k-mesh to the true extrema, and the spin–orbit shift"], "caution": "Some of these results are doubtful; see the notes after them.", "electron_barrier_eV": 0.81, "hole_barrier_eV": 0.76, "hse06_band_gap_eV": 1.57, "interface_energy_J_per_m2": -0.32, "interface_energy_with_no_reservoir_J_per_m2": -0.21, "values_are": "means over the cells", "cells_without_a_result": 0, "barrier_standard_error_eV": 0.1, "barrier_standard_error_is": "from the difference between a cell's two interfaces", "chemical_potentials_against_the_elements_eV": {"Al": -0.27, "Sb": -0.27, "Zr": 0.0}, "cells": [{"contact_face": "(10-11)", "contact_strains_percent": [5.3, -4.8], "area_angstrom2": 76.4, "formula": "Al30Sb31Zr45", "electron_barrier_eV": 0.89, "hole_barrier_eV": 0.68, "interface_energy_J_per_m2": -0.38, "rough_electron_barriers_at_the_semiconductors_upper_and_lower_faces_from_the_field_in_its_middle_eV": [0.81, 0.96], "depth_of_the_deepest_atom_whose_bonding_differs_from_the_bulks_angstrom": 4.7, "k_mesh": [4, 2, 1], "largest_force_eV_per_angstrom": 0.107, "relaxation_settled": true, "thickest_mixed_layer_angstrom": 3.0, "contact_atoms": 45, "contact_atoms_over_3.6_angstrom_from_the_semiconductors": 18, "structure_from_the_learned_potential": {"lattice_angstrom": [[4.37, 4.37, 0.0], [-8.74, 8.74, 0.0], [3.44, -1.236, 36.217]], "species": ["Zr", "Zr", "Zr", "Zr", "Zr", "Zr", "Zr", "Zr", "Zr", "Al", "Zr", "Zr", "Zr", "Sb", "Zr", "Zr", "Sb", "Al", "Zr", "Sb", "Sb", "Zr", "Al", "Al", "Al", "Al", "Sb", "Sb", "Sb", "Sb", "Al", "Al", "Al", "Al", "Sb", "Sb", "Sb", "Sb", "Al", "Al", "Al", "Al", "Sb", "Sb", "Sb", "Sb", "Al", "Al", "Al", "Al", "Sb", "Sb", "Sb", "Sb", "Al", "Al", "Al", "Al", "Sb", "Sb", "Sb", "Sb", "Al", "Al", "Al", "Al", "Sb", "Sb", "Sb", "Sb", "Zr", "Al", "Al", "Al", "Zr", "Zr", "Zr", "Zr", "Sb", "Sb", "Al", "Sb", "Zr", "Zr", "Zr", "Zr", "Zr", "Zr", "Zr", "Zr", "Zr", "Zr", "Zr", "Zr", "Zr", "Zr", "Zr", "Zr", "Zr", "Zr", "Zr", "Zr", "Zr", "Zr", "Zr", "Zr"], "cartesian_positions_angstrom": [[-2.687, 8.492, -14.913], [0.736, 2.826, -15.004], [2.86, 5.079, -14.936], [-4.571, 6.194, -14.744], [-1.568, 4.856, -14.676], [0.465, 7.136, -14.656], [-6.943, 8.433, -14.582], [-4.883, 10.77, -14.523], [-2.246, 10.469, -12.514], [-3.856, 4.536, -12.414], [0.768, 4.785, -12.495], [-1.413, 2.558, -12.456], [-1.972, 6.945, -12.42], [-7.053, 10.581, -12.28], [-4.746, 8.681, -12.132], [-4.609, 12.592, -11.955], [-1.579, 4.705, -10.478], [-6.76, 7.754, -10.161], [0.215, 7.172, -9.988], [-2.357, 8.802, -10.048], [2.299, 5.153, -10.036], [-4.217, 6.251, -9.997], [-4.75, 8.874, -8.721], [-8.67, 8.707, -8.655], [-0.705, 4.404, -7.911], [-3.248, 4.567, -7.902], [0.061, 2.075, -6.965], [0.004, 6.716, -6.896], [-4.392, 6.791, -6.942], [-4.423, 10.938, -7.014], [-2.185, 10.925, -5.408], [2.185, 2.185, -5.408], [-2.185, 2.185, -5.408], [-2.185, 6.555, -5.408], [-6.555, 8.74, -3.863], [2.185, 4.37, -3.863], [-2.185, 4.37, -3.863], [-2.185, 8.74, -3.863], [0.0, 8.74, -2.318], [-4.37, 8.74, -2.318], [0.0, 0.0, -2.318], [0.0, 4.37, -2.318], [-4.37, 6.555, -0.772], [-4.37, 10.925, -0.772], [0.0, 2.185, -0.772], [0.0, 6.555, -0.772], [-2.185, 2.185, 0.772], [-2.185, 6.555, 0.772], [-2.185, 10.925, 0.772], [2.185, 2.185, 0.772], [-2.185, 4.37, 2.318], [-2.185, 8.74, 2.318], [-6.555, 8.74, 2.318], [2.185, 4.37, 2.318], [0.0, 0.0, 3.863], [0.0, 4.37, 3.863], [-4.37, 4.37, 3.863], [-4.37, 8.74, 3.863], [0.0, 2.185, 5.408], [0.0, 6.555, 5.408], [-4.37, 6.555, 5.408], [-4.37, 10.925, 5.408], [-2.207, 10.969, 7.005], [2.156, 2.25, 6.948], [-2.128, 2.058, 6.928], [-2.246, 6.457, 6.969], [-6.386, 8.841, 8.474], [2.014, 4.359, 8.577], [-1.977, 4.122, 8.599], [-1.002, 9.401, 8.831], [-0.252, 6.567, 9.003], [-3.244, 6.858, 9.406], [-3.927, 9.6, 9.454], [-4.304, 12.189, 9.58], [-2.18, 8.548, 11.474], [-1.896, 4.803, 11.444], [2.54, 4.504, 11.505], [-6.61, 8.789, 11.524], [0.371, 6.784, 11.906], [0.238, 2.46, 11.87], [-4.3, 10.82, 11.935], [-4.451, 6.519, 12.03], [-8.609, 8.769, 13.908], [-6.408, 10.967, 14.029], [-1.997, 6.634, 13.977], [0.18, 8.825, 14.13], [-1.692, 2.663, 14.128], [0.534, 4.776, 14.104], [-2.37, 10.65, 14.125], [-4.572, 8.545, 14.173], [-4.625, 6.276, 16.504], [-2.303, 8.361, 16.437], [0.531, 2.748, 16.488], [2.824, 4.809, 16.398], [-6.92, 8.488, 16.525], [-4.632, 10.564, 16.617], [-1.63, 5.023, 16.574], [0.677, 7.105, 16.652], [-4.552, 8.248, 18.881], [-2.358, 10.474, 18.866], [0.77, 4.883, 18.924], [-1.422, 2.727, 18.901], [-6.95, 10.483, 19.03], [-4.765, 12.68, 19.031], [-1.431, 7.251, 19.119], [-3.595, 5.104, 19.178]]}, "structure_relaxed_in_r2scan": {"lattice_angstrom": [[4.37, 4.37, 0.0], [-8.74, 8.74, 0.0], [3.709, -1.349, 36.088]], "species": ["Zr", "Zr", "Zr", "Zr", "Zr", "Zr", "Zr", "Zr", "Zr", "Al", "Zr", "Zr", "Zr", "Sb", "Zr", "Zr", "Sb", "Al", "Zr", "Sb", "Sb", "Zr", "Al", "Al", "Al", "Al", "Sb", "Sb", "Sb", "Sb", "Al", "Al", "Al", "Al", "Sb", "Sb", "Sb", "Sb", "Al", "Al", "Al", "Al", "Sb", "Sb", "Sb", "Sb", "Al", "Al", "Al", "Al", "Sb", "Sb", "Sb", "Sb", "Al", "Al", "Al", "Al", "Sb", "Sb", "Sb", "Sb", "Al", "Al", "Al", "Al", "Sb", "Sb", "Sb", "Sb", "Zr", "Al", "Al", "Al", "Zr", "Zr", "Zr", "Zr", "Sb", "Sb", "Al", "Sb", "Zr", "Zr", "Zr", "Zr", "Zr", "Zr", "Zr", "Zr", "Zr", "Zr", "Zr", "Zr", "Zr", "Zr", "Zr", "Zr", "Zr", "Zr", "Zr", "Zr", "Zr", "Zr", "Zr", "Zr"], "cartesian_positions_angstrom": [[-2.575, 8.382, -14.892], [0.659, 2.826, -15.0], [2.863, 5.004, -14.986], [-4.688, 6.3, -14.712], [-1.592, 4.923, -14.554], [0.578, 7.112, -14.541], [-7.146, 8.474, -14.486], [-4.978, 10.657, -14.44], [-2.348, 10.463, -12.491], [-3.787, 4.68, -12.459], [0.847, 4.693, -12.486], [-1.336, 2.413, -12.414], [-1.87, 7.141, -12.322], [-7.08, 10.48, -12.13], [-4.681, 8.589, -12.0], [-4.7, 12.453, -11.748], [-1.595, 4.714, -10.582], [-6.746, 7.708, -10.105], [0.227, 7.163, -10.041], [-2.311, 8.852, -9.92], [2.238, 5.097, -9.924], [-4.208, 6.253, -10.048], [-4.749, 8.893, -8.694], [-8.658, 8.711, -8.631], [-0.668, 4.42, -7.997], [-3.229, 4.554, -7.902], [0.054, 2.094, -6.97], [-0.001, 6.712, -6.904], [-4.386, 6.771, -6.954], [-4.421, 10.946, -6.99], [-2.185, 10.925, -5.408], [2.185, 2.185, -5.408], [-2.185, 2.185, -5.408], [-2.185, 6.555, -5.408], [-6.555, 8.74, -3.863], [2.185, 4.37, -3.863], [-2.185, 4.37, -3.863], [-2.185, 8.74, -3.863], [0.0, 8.74, -2.318], [-4.37, 8.74, -2.318], [0.0, 0.0, -2.318], [0.0, 4.37, -2.318], [-4.37, 6.555, -0.772], [-4.37, 10.925, -0.772], [0.0, 2.185, -0.772], [0.0, 6.555, -0.772], [-2.185, 2.185, 0.772], [-2.185, 6.555, 0.772], [-2.185, 10.925, 0.772], [2.185, 2.185, 0.772], [-2.185, 4.37, 2.318], [-2.185, 8.74, 2.318], [-6.555, 8.74, 2.318], [2.185, 4.37, 2.318], [0.0, 0.0, 3.863], [0.0, 4.37, 3.863], [-4.37, 4.37, 3.863], [-4.37, 8.74, 3.863], [0.0, 2.185, 5.408], [0.0, 6.555, 5.408], [-4.37, 6.555, 5.408], [-4.37, 10.925, 5.408], [-2.23, 10.97, 7.04], [2.162, 2.248, 6.954], [-2.124, 2.053, 6.918], [-2.253, 6.415, 6.949], [-6.415, 8.839, 8.503], [1.918, 4.357, 8.565], [-1.999, 4.106, 8.6], [-0.982, 9.36, 8.792], [-0.252, 6.569, 8.986], [-3.278, 6.874, 9.352], [-3.948, 9.627, 9.459], [-4.378, 12.214, 9.534], [-2.202, 8.535, 11.462], [-1.979, 4.698, 11.413], [2.49, 4.461, 11.531], [-6.668, 8.761, 11.558], [0.284, 6.692, 11.876], [0.143, 2.426, 11.825], [-4.366, 10.816, 11.93], [-4.487, 6.499, 12.003], [-8.756, 8.69, 13.913], [-6.492, 10.836, 13.941], [-2.104, 6.459, 13.92], [0.004, 8.714, 14.06], [-1.615, 2.846, 14.222], [0.704, 4.889, 14.204], [-2.396, 10.744, 14.133], [-4.506, 8.534, 14.168], [-4.533, 6.22, 16.43], [-2.265, 8.406, 16.361], [0.636, 2.849, 16.461], [2.934, 4.951, 16.445], [-6.834, 8.518, 16.551], [-4.599, 10.646, 16.546], [-1.543, 5.116, 16.679], [0.722, 7.221, 16.676], [-4.407, 8.228, 18.744], [-2.191, 10.409, 18.78], [0.92, 4.868, 18.848], [-1.253, 2.731, 18.879], [-6.843, 10.489, 19.03], [-4.631, 12.676, 19.032], [-1.348, 7.247, 19.153], [-3.5, 5.064, 19.224]]}}, {"contact_face": "(0001)", "contact_strains_percent": [5.9, -1.1], "area_angstrom2": 114.6, "formula": "Al49Sb55Zr66", "electron_barrier_eV": 0.72, "hole_barrier_eV": 0.85, "interface_energy_J_per_m2": -0.34, "rough_electron_barriers_at_the_semiconductors_upper_and_lower_faces_from_the_field_in_its_middle_eV": [0.67, 0.77], "k_mesh": [4, 2, 1], "largest_force_eV_per_angstrom": 0.105, "relaxation_settled": true, "thickest_mixed_layer_angstrom": 2.8, "contact_atoms": 66, "contact_atoms_over_3.6_angstrom_from_the_semiconductors": 26, "structure_from_the_learned_potential": {"lattice_angstrom": [[4.37, 8.74, 0.0], [-8.74, 8.74, 0.0], [-0.165, 0.865, 39.133]], "species": ["Zr", "Zr", "Zr", "Zr", "Zr", "Zr", "Zr", "Zr", "Zr", "Zr", "Zr", "Zr", "Sb", "Sb", "Sb", "Zr", "Sb", "Sb", "Zr", "Zr", "Zr", "Sb", "Zr", "Zr", "Zr", "Al", "Zr", "Zr", "Al", "Al", "Al", "Al", "Al", "Sb", "Sb", "Sb", "Sb", "Sb", "Sb", "Al", "Al", "Al", "Al", "Al", "Al", "Sb", "Sb", "Sb", "Sb", "Sb", "Sb", "Al", "Al", "Al", "Al", "Al", "Al", "Sb", "Sb", "Sb", "Sb", "Sb", "Sb", "Al", "Al", "Al", "Al", "Al", "Al", "Sb", "Sb", "Sb", "Sb", "Sb", "Sb", "Al", "Al", "Al", "Al", "Al", "Al", "Sb", "Sb", "Sb", "Sb", "Sb", "Sb", "Al", "Al", "Al", "Al", "Al", "Al", "Sb", "Sb", "Sb", "Sb", "Sb", "Sb", "Al", "Al", "Al", "Al", "Al", "Al", "Sb", "Sb", "Sb", "Sb", "Sb", "Sb", "Al", "Al", "Al", "Al", "Al", "Zr", "Sb", "Al", "Sb", "Sb", "Al", "Zr", "Zr", "Zr", "Zr", "Zr", "Zr", "Sb", "Sb", "Zr", "Sb", "Zr", "Sb", "Zr", "Zr", "Zr", "Zr", "Zr", "Zr", "Zr", "Zr", "Zr", "Zr", "Zr", "Zr", "Zr", "Zr", "Zr", "Zr", "Zr", "Zr", "Zr", "Zr", "Zr", "Zr", "Zr", "Zr", "Zr", "Zr", "Zr", "Zr", "Zr", "Zr", "Zr", "Zr", "Zr", "Zr", "Zr", "Zr"], "cartesian_positions_angstrom": [[-2.002, 3.727, -16.62], [1.258, 9.194, -16.417], [-2.694, 15.091, -16.391], [2.678, 6.338, -16.4], [1.081, 3.125, -16.356], [-5.795, 9.382, -16.186], [-2.443, 9.403, -16.175], [-0.56, 11.927, -15.935], [-0.067, 0.238, -15.88], [-3.876, 6.498, -15.834], [-4.188, 12.299, -15.575], [-0.5, 6.667, -15.616], [-0.399, 9.416, -14.099], [-1.723, 13.704, -14.036], [1.795, 4.816, -14.094], [-1.968, 2.146, -14.032], [-2.136, 5.0, -13.906], [-4.311, 10.0, -13.673], [-4.33, 14.902, -13.653], [1.721, 7.688, -13.328], [-6.012, 7.765, -13.176], [-0.034, 0.165, -13.007], [-2.568, 7.712, -12.936], [-1.958, 11.182, -12.435], [-7.072, 11.063, -12.488], [-4.494, 12.476, -12.199], [-4.15, 4.724, -11.836], [-0.062, 4.99, -11.814], [0.764, 10.521, -11.7], [2.923, 6.198, -11.242], [-1.038, 2.255, -11.306], [-2.94, 15.046, -11.136], [-4.381, 7.234, -10.81], [-2.173, 9.006, -10.278], [-6.51, 8.98, -10.257], [2.063, 8.618, -10.106], [-2.176, 12.775, -9.966], [-6.599, 12.69, -10.003], [-2.107, 4.264, -9.788], [-8.711, 8.729, -8.653], [-4.323, 8.881, -8.56], [-0.112, 8.754, -8.542], [-4.382, 13.124, -8.494], [-0.027, 13.177, -8.426], [0.068, 4.391, -8.326], [0.008, 2.11, -6.966], [-0.001, 6.627, -6.924], [-0.001, 10.924, -6.958], [-4.368, 6.665, -6.982], [-4.372, 10.961, -6.923], [-4.372, 15.335, -7.008], [-6.555, 6.555, -5.408], [-6.555, 10.925, -5.408], [2.185, 6.555, -5.408], [-2.185, 2.185, -5.408], [-2.185, 6.555, -5.408], [-2.185, 10.925, -5.408], [-6.555, 8.74, -3.863], [2.185, 4.37, -3.863], [2.185, 8.74, -3.863], [-2.185, 4.37, -3.863], [-2.185, 8.74, -3.863], [-2.185, 13.11, -3.863], [-4.37, 4.37, -2.318], [-4.37, 8.74, -2.318], [-4.37, 13.11, -2.318], [0.0, 0.0, -2.318], [0.0, 4.37, -2.318], [0.0, 8.74, -2.318], [-4.37, 6.555, -0.772], [-4.37, 10.925, -0.772], [-4.37, 15.295, -0.772], [0.0, 2.185, -0.772], [0.0, 6.555, -0.772], [0.0, 10.925, -0.772], [-2.185, 2.185, 0.772], [-2.185, 6.555, 0.772], [-2.185, 10.925, 0.772], [-6.555, 6.555, 0.772], [-6.555, 10.925, 0.772], [2.185, 6.555, 0.772], [-2.185, 4.37, 2.318], [-2.185, 8.74, 2.318], [-2.185, 13.11, 2.318], [-6.555, 8.74, 2.318], [2.185, 4.37, 2.318], [2.185, 8.74, 2.318], [0.0, 0.0, 3.863], [0.0, 4.37, 3.863], [0.0, 8.74, 3.863], [-4.37, 4.37, 3.863], [-4.37, 8.74, 3.863], [-4.37, 13.11, 3.863], [0.0, 2.185, 5.408], [0.0, 6.555, 5.408], [0.0, 10.925, 5.408], [-4.37, 6.555, 5.408], [-4.37, 10.925, 5.408], [-4.37, 15.295, 5.408], [-6.552, 6.611, 7.012], [-6.556, 10.715, 7.005], [2.174, 6.708, 6.925], [-2.187, 2.152, 6.928], [-2.195, 6.604, 6.883], [-2.186, 10.881, 6.93], [-5.969, 13.141, 8.231], [-2.101, 4.413, 8.336], [-2.328, 8.708, 8.46], [-1.808, 13.077, 8.446], [2.106, 8.806, 8.576], [-6.718, 8.616, 8.878], [0.371, 4.432, 9.31], [-0.195, 8.934, 10.006], [-4.076, 4.312, 10.165], [-4.281, 8.895, 10.304], [4.007, 8.307, 10.472], [-6.047, 11.184, 10.562], [-3.226, 12.297, 10.82], [-5.711, 14.071, 10.854], [-0.324, 2.458, 10.896], [0.261, 6.388, 11.051], [-0.365, 10.927, 11.758], [-2.289, 4.181, 12.588], [-2.999, 10.001, 12.73], [-1.124, 13.595, 12.728], [2.689, 7.159, 12.922], [1.074, 4.219, 12.938], [-0.514, 8.201, 13.03], [-3.255, 7.006, 13.221], [-3.022, 15.773, 13.056], [0.203, 0.986, 13.279], [1.723, 9.995, 13.247], [-4.511, 13.201, 13.306], [-5.757, 10.532, 13.341], [-0.624, 11.162, 14.754], [-5.485, 8.13, 15.076], [-0.729, 5.776, 15.19], [-3.757, 5.138, 15.552], [-1.567, 2.869, 15.49], [-3.844, 11.101, 15.638], [-2.181, 8.588, 15.6], [-2.514, 14.004, 15.553], [-6.323, 14.243, 15.557], [-4.297, 16.583, 15.679], [1.303, 8.47, 15.712], [-7.16, 11.304, 15.742], [-4.578, 13.021, 17.913], [-2.382, 10.071, 18.375], [-0.724, 7.28, 17.958], [0.807, 4.49, 17.926], [-5.61, 9.842, 17.818], [-3.941, 7.264, 17.842], [-2.199, 4.503, 18.301], [-0.442, 1.305, 17.848], [-7.061, 7.078, 18.19], [-1.219, 12.962, 18.002], [0.685, 10.569, 17.687], [2.68, 7.091, 18.2], [-4.211, 11.29, 20.608], [-2.132, 8.017, 20.783], [-0.138, 5.658, 20.594], [-7.228, 11.081, 20.104], [-5.286, 8.427, 20.538], [-4.08, 5.62, 20.538], [-1.553, 2.426, 20.439], [-4.412, 17.17, 20.466], [-2.625, 13.759, 20.692], [-0.513, 11.288, 20.512], [0.958, 8.526, 20.158], [-5.725, 13.911, 20.68]]}, "structure_relaxed_in_r2scan": {"lattice_angstrom": [[4.37, 8.74, 0.0], [-8.74, 8.74, 0.0], [-0.079, 0.862, 39.082]], "species": ["Zr", "Zr", "Zr", "Zr", "Zr", "Zr", "Zr", "Zr", "Zr", "Zr", "Zr", "Zr", "Sb", "Sb", "Sb", "Zr", "Sb", "Sb", "Zr", "Zr", "Zr", "Sb", "Zr", "Zr", "Zr", "Al", "Zr", "Zr", "Al", "Al", "Al", "Al", "Al", "Sb", "Sb", "Sb", "Sb", "Sb", "Sb", "Al", "Al", "Al", "Al", "Al", "Al", "Sb", "Sb", "Sb", "Sb", "Sb", "Sb", "Al", "Al", "Al", "Al", "Al", "Al", "Sb", "Sb", "Sb", "Sb", "Sb", "Sb", "Al", "Al", "Al", "Al", "Al", "Al", "Sb", "Sb", "Sb", "Sb", "Sb", "Sb", "Al", "Al", "Al", "Al", "Al", "Al", "Sb", "Sb", "Sb", "Sb", "Sb", "Sb", "Al", "Al", "Al", "Al", "Al", "Al", "Sb", "Sb", "Sb", "Sb", "Sb", "Sb", "Al", "Al", "Al", "Al", "Al", "Al", "Sb", "Sb", "Sb", "Sb", "Sb", "Sb", "Al", "Al", "Al", "Al", "Al", "Zr", "Sb", "Al", "Sb", "Sb", "Al", "Zr", "Zr", "Zr", "Zr", "Zr", "Zr", "Sb", "Sb", "Zr", "Sb", "Zr", "Sb", "Zr", "Zr", "Zr", "Zr", "Zr", "Zr", "Zr", "Zr", "Zr", "Zr", "Zr", "Zr", "Zr", "Zr", "Zr", "Zr", "Zr", "Zr", "Zr", "Zr", "Zr", "Zr", "Zr", "Zr", "Zr", "Zr", "Zr", "Zr", "Zr", "Zr", "Zr", "Zr", "Zr", "Zr", "Zr", "Zr"], "cartesian_positions_angstrom": [[-1.941, 3.624, -16.601], [1.256, 9.272, -16.399], [-2.771, 15.147, -16.409], [2.729, 6.324, -16.369], [1.112, 3.151, -16.381], [-5.769, 9.287, -16.099], [-2.518, 9.397, -16.09], [-0.491, 11.92, -15.891], [-0.092, 0.26, -15.908], [-3.937, 6.481, -15.917], [-4.205, 12.269, -15.651], [-0.524, 6.704, -15.747], [-0.409, 9.405, -14.079], [-1.803, 13.668, -14.083], [1.778, 4.836, -14.103], [-2.019, 2.178, -14.009], [-2.202, 5.029, -13.986], [-4.354, 10.072, -13.596], [-4.356, 14.944, -13.716], [1.725, 7.706, -13.369], [-5.996, 7.737, -13.19], [-0.014, 0.194, -13.017], [-2.618, 7.722, -13.004], [-1.941, 11.15, -12.402], [-7.056, 11.106, -12.501], [-4.476, 12.513, -12.269], [-4.228, 4.726, -11.865], [-0.123, 4.975, -11.843], [0.778, 10.5, -11.643], [2.807, 6.169, -11.333], [-1.024, 2.25, -11.317], [-2.788, 14.868, -11.297], [-4.398, 7.203, -10.821], [-2.113, 8.894, -10.297], [-6.481, 8.995, -10.282], [2.083, 8.588, -10.078], [-2.224, 12.677, -9.94], [-6.602, 12.716, -10.016], [-2.126, 4.319, -9.823], [-8.669, 8.718, -8.664], [-4.293, 8.85, -8.582], [-0.085, 8.743, -8.518], [-4.416, 13.113, -8.449], [-0.044, 13.238, -8.472], [0.039, 4.394, -8.346], [0.007, 2.111, -6.971], [-0.002, 6.606, -6.906], [-0.004, 10.96, -6.978], [-4.369, 6.672, -6.952], [-4.373, 10.939, -6.92], [-4.368, 15.338, -6.99], [-6.555, 6.555, -5.408], [-6.555, 10.925, -5.408], [2.185, 6.555, -5.408], [-2.185, 2.185, -5.408], [-2.185, 6.555, -5.408], [-2.185, 10.925, -5.408], [-6.555, 8.74, -3.863], [2.185, 4.37, -3.863], [2.185, 8.74, -3.863], [-2.185, 4.37, -3.863], [-2.185, 8.74, -3.863], [-2.185, 13.11, -3.863], [-4.37, 4.37, -2.318], [-4.37, 8.74, -2.318], [-4.37, 13.11, -2.318], [0.0, 0.0, -2.318], [0.0, 4.37, -2.318], [0.0, 8.74, -2.318], [-4.37, 6.555, -0.772], [-4.37, 10.925, -0.772], [-4.37, 15.295, -0.772], [0.0, 2.185, -0.772], [0.0, 6.555, -0.772], [0.0, 10.925, -0.772], [-2.185, 2.185, 0.772], [-2.185, 6.555, 0.772], [-2.185, 10.925, 0.772], [-6.555, 6.555, 0.772], [-6.555, 10.925, 0.772], [2.185, 6.555, 0.772], [-2.185, 4.37, 2.318], [-2.185, 8.74, 2.318], [-2.185, 13.11, 2.318], [-6.555, 8.74, 2.318], [2.185, 4.37, 2.318], [2.185, 8.74, 2.318], [0.0, 0.0, 3.863], [0.0, 4.37, 3.863], [0.0, 8.74, 3.863], [-4.37, 4.37, 3.863], [-4.37, 8.74, 3.863], [-4.37, 13.11, 3.863], [0.0, 2.185, 5.408], [0.0, 6.555, 5.408], [0.0, 10.925, 5.408], [-4.37, 6.555, 5.408], [-4.37, 10.925, 5.408], [-4.37, 15.295, 5.408], [-6.553, 6.614, 7.024], [-6.548, 10.736, 7.02], [2.169, 6.727, 6.929], [-2.191, 2.165, 6.918], [-2.202, 6.639, 6.89], [-2.184, 10.904, 6.958], [-6.016, 13.154, 8.21], [-2.133, 4.423, 8.298], [-2.316, 8.73, 8.496], [-1.817, 13.095, 8.5], [2.122, 8.828, 8.576], [-6.668, 8.613, 8.892], [0.322, 4.415, 9.311], [-0.164, 8.987, 10.041], [-4.04, 4.206, 10.178], [-4.252, 8.824, 10.391], [4.012, 8.34, 10.503], [-6.127, 11.195, 10.532], [-3.344, 12.258, 10.768], [-5.741, 14.108, 10.823], [-0.386, 2.479, 10.927], [0.231, 6.381, 11.033], [-0.405, 10.91, 11.795], [-2.256, 4.234, 12.678], [-3.008, 10.085, 12.769], [-1.145, 13.612, 12.665], [2.673, 7.164, 12.921], [1.042, 4.243, 12.98], [-0.544, 8.081, 13.102], [-3.389, 7.081, 13.016], [-3.07, 15.755, 13.041], [0.155, 0.977, 13.294], [1.666, 9.988, 13.214], [-4.549, 13.182, 13.241], [-5.815, 10.523, 13.284], [-0.63, 11.103, 14.827], [-5.52, 8.147, 15.07], [-0.65, 5.655, 15.336], [-3.776, 5.201, 15.416], [-1.628, 2.801, 15.528], [-3.906, 11.066, 15.623], [-2.223, 8.532, 15.528], [-2.461, 13.914, 15.487], [-6.27, 14.202, 15.577], [-4.311, 16.5, 15.688], [1.377, 8.439, 15.657], [-7.212, 11.342, 15.685], [-4.447, 13.074, 17.893], [-2.333, 10.16, 18.165], [-0.629, 7.336, 17.94], [0.904, 4.366, 18.04], [-5.666, 9.868, 17.822], [-3.919, 7.353, 17.785], [-2.151, 4.607, 18.092], [-0.293, 1.265, 17.813], [-6.942, 7.011, 18.054], [-1.074, 12.966, 17.965], [0.772, 10.432, 17.765], [2.612, 7.087, 18.139], [-4.152, 11.261, 20.561], [-2.158, 8.139, 20.633], [-0.214, 5.685, 20.521], [-7.23, 10.938, 20.282], [-5.285, 8.345, 20.473], [-3.921, 5.553, 20.461], [-1.52, 2.458, 20.276], [-4.408, 17.077, 20.333], [-2.503, 13.754, 20.65], [-0.529, 11.251, 20.491], [1.036, 8.451, 20.259], [-5.646, 13.924, 20.586]]}}, {"contact_face": "(10-10)", "contact_strains_percent": [-0.1, -4.8], "area_angstrom2": 95.5, "formula": "Al35Sb42Zr58", "electron_barrier_eV": 1.01, "hole_barrier_eV": 0.56, "interface_energy_J_per_m2": -0.34, "depth_of_the_deepest_atom_whose_bonding_differs_from_the_bulks_angstrom": 4.6, "k_mesh": [4, 2, 1], "largest_force_eV_per_angstrom": 0.092, "relaxation_settled": true, "thickest_mixed_layer_angstrom": 2.0, "contact_atoms": 58, "contact_atoms_over_3.6_angstrom_from_the_semiconductors": 26, "structure_from_the_learned_potential": {"lattice_angstrom": [[4.37, 4.37, 0.0], [-13.11, 8.74, 0.0], [-2.564, -0.878, 37.051]], "species": ["Zr", "Zr", "Zr", "Zr", "Zr", "Zr", "Zr", "Zr", "Zr", "Zr", "Zr", "Zr", "Sb", "Sb", "Zr", "Zr", "Zr", "Sb", "Zr", "Sb", "Sb", "Sb", "Zr", "Zr", "Al", "Al", "Al", "Al", "Al", "Sb", "Sb", "Sb", "Sb", "Sb", "Al", "Al", "Al", "Al", "Al", "Sb", "Sb", "Sb", "Sb", "Sb", "Al", "Al", "Al", "Al", "Al", "Sb", "Sb", "Sb", "Sb", "Sb", "Al", "Al", "Al", "Al", "Al", "Sb", "Sb", "Sb", "Sb", "Sb", "Al", "Al", "Al", "Al", "Al", "Sb", "Sb", "Sb", "Sb", "Sb", "Al", "Al", "Al", "Al", "Al", "Sb", "Sb", "Sb", "Sb", "Sb", "Al", "Al", "Al", "Al", "Al", "Sb", "Sb", "Zr", "Sb", "Zr", "Zr", "Zr", "Sb", "Sb", "Sb", "Zr", "Zr", "Zr", "Zr", "Zr", "Zr", "Zr", "Zr", "Zr", "Zr", "Zr", "Zr", "Zr", "Zr", "Zr", "Zr", "Zr", "Zr", "Zr", "Zr", "Zr", "Zr", "Zr", "Zr", "Zr", "Zr", "Zr", "Zr", "Zr", "Zr", "Zr", "Zr", "Zr", "Zr", "Zr", "Zr"], "cartesian_positions_angstrom": [[-2.231, 2.833, -14.644], [-9.669, 9.972, -14.273], [-0.08, 4.998, -14.544], [-3.872, 8.674, -14.462], [-6.043, 6.57, -14.408], [-7.536, 12.236, -14.166], [-4.242, 4.469, -12.981], [-2.12, 6.622, -12.942], [2.323, 3.752, -12.957], [-6.958, 9.428, -12.973], [-8.915, 6.968, -12.792], [0.1, 1.582, -12.711], [1.136, 6.273, -11.939], [-6.851, 5.038, -11.831], [-4.992, 7.73, -11.362], [-1.05, 4.09, -11.443], [-10.64, 9.002, -11.023], [-3.408, 5.473, -10.296], [-8.587, 11.451, -10.968], [-7.782, 8.289, -10.294], [-5.813, 10.438, -10.272], [1.597, 2.955, -10.245], [-1.095, 7.36, -10.093], [-1.022, 1.299, -9.886], [-0.368, 4.28, -8.695], [-3.608, 8.752, -8.685], [-12.038, 8.678, -8.475], [-9.369, 8.784, -8.163], [-5.113, 4.706, -8.058], [-0.043, 2.126, -7.015], [-8.706, 6.493, -6.95], [-8.694, 11.033, -6.961], [-0.03, 6.549, -7.075], [-4.386, 6.861, -6.839], [-6.555, 10.925, -5.408], [-2.185, 6.555, -5.408], [-6.555, 6.555, -5.408], [2.185, 2.185, -5.408], [-2.185, 2.185, -5.408], [-10.925, 8.74, -3.863], [-6.555, 4.37, -3.863], [-6.555, 8.74, -3.863], [2.185, 4.37, -3.863], [-2.185, 4.37, -3.863], [-4.37, 8.74, -2.318], [0.0, 4.37, -2.318], [-4.37, 4.37, -2.318], [-8.74, 8.74, -2.318], [-8.74, 13.11, -2.318], [-8.74, 6.555, -0.772], [0.0, 6.555, -0.772], [-4.37, 6.555, -0.772], [-8.74, 10.925, -0.772], [0.0, 2.185, -0.772], [-2.185, 6.555, 0.772], [2.185, 2.185, 0.772], [-2.185, 2.185, 0.772], [-6.555, 6.555, 0.772], [-6.555, 10.925, 0.772], [-6.555, 4.37, 2.318], [2.185, 4.37, 2.318], [-2.185, 4.37, 2.318], [-6.555, 8.74, 2.318], [-10.925, 8.74, 2.318], [0.0, 4.37, 3.863], [-8.74, 8.74, 3.863], [-8.74, 13.11, 3.863], [-4.37, 4.37, 3.863], [-4.37, 8.74, 3.863], [0.0, 6.555, 5.408], [-8.74, 10.925, 5.408], [0.0, 2.185, 5.408], [-4.37, 6.555, 5.408], [-8.74, 6.555, 5.408], [2.208, 2.177, 6.856], [-6.558, 6.496, 7.058], [-6.54, 10.863, 6.954], [-2.229, 2.296, 6.876], [-2.156, 6.565, 7.036], [1.882, 4.409, 8.194], [-11.044, 8.756, 8.393], [-6.512, 8.755, 8.599], [-2.117, 4.33, 8.608], [-2.358, 8.688, 8.7], [-0.357, 0.78, 9.43], [-4.368, 4.304, 9.982], [-8.874, 8.777, 9.931], [0.092, 3.518, 10.042], [-5.412, 8.446, 11.123], [-7.899, 6.588, 11.15], [-0.292, 6.318, 11.16], [-11.547, 9.954, 11.318], [-9.277, 11.939, 11.43], [-2.27, 8.442, 11.894], [1.526, 4.57, 12.495], [-7.904, 9.687, 12.46], [-4.28, 6.099, 12.638], [-0.661, 2.524, 13.018], [-10.271, 7.755, 13.059], [-4.711, 9.396, 13.675], [-3.549, 3.301, 13.659], [-1.345, 5.554, 13.772], [-6.914, 7.243, 13.832], [-10.602, 10.788, 14.046], [-8.499, 12.993, 14.118], [-5.826, 4.733, 15.191], [-7.126, 10.527, 15.463], [2.256, 5.581, 15.532], [-3.575, 6.976, 15.484], [0.165, 3.4, 15.728], [-9.298, 8.436, 15.735], [-9.96, 11.466, 16.862], [-0.592, 6.359, 16.664], [-8.577, 5.507, 16.701], [-12.201, 9.243, 16.942], [-2.796, 4.144, 16.613], [-6.388, 7.689, 16.786], [1.342, 4.556, 18.502], [-2.363, 8.171, 18.375], [-10.366, 7.368, 18.455], [-0.89, 2.363, 18.487], [-4.552, 5.953, 18.38], [-8.163, 9.618, 18.493], [-8.88, 12.517, 19.809], [-3.776, 3.082, 19.567], [-7.474, 6.685, 19.63], [-11.086, 10.345, 19.748], [-1.61, 5.267, 19.539], [-5.277, 8.869, 19.683], [-1.915, 1.25, 21.395], [-5.666, 4.855, 21.276], [-9.313, 8.491, 21.199], [0.246, 3.426, 21.268], [-3.451, 7.027, 21.292], [-7.122, 10.664, 21.344]]}, "structure_relaxed_in_r2scan": {"lattice_angstrom": [[4.37, 4.37, 0.0], [-13.11, 8.74, 0.0], [-2.511, -0.884, 37.052]], "species": ["Zr", "Zr", "Zr", "Zr", "Zr", "Zr", "Zr", "Zr", "Zr", "Zr", "Zr", "Zr", "Sb", "Sb", "Zr", "Zr", "Zr", "Sb", "Zr", "Sb", "Sb", "Sb", "Zr", "Zr", "Al", "Al", "Al", "Al", "Al", "Sb", "Sb", "Sb", "Sb", "Sb", "Al", "Al", "Al", "Al", "Al", "Sb", "Sb", "Sb", "Sb", "Sb", "Al", "Al", "Al", "Al", "Al", "Sb", "Sb", "Sb", "Sb", "Sb", "Al", "Al", "Al", "Al", "Al", "Sb", "Sb", "Sb", "Sb", "Sb", "Al", "Al", "Al", "Al", "Al", "Sb", "Sb", "Sb", "Sb", "Sb", "Al", "Al", "Al", "Al", "Al", "Sb", "Sb", "Sb", "Sb", "Sb", "Al", "Al", "Al", "Al", "Al", "Sb", "Sb", "Zr", "Sb", "Zr", "Zr", "Zr", "Sb", "Sb", "Sb", "Zr", "Zr", "Zr", "Zr", "Zr", "Zr", "Zr", "Zr", "Zr", "Zr", "Zr", "Zr", "Zr", "Zr", "Zr", "Zr", "Zr", "Zr", "Zr", "Zr", "Zr", "Zr", "Zr", "Zr", "Zr", "Zr", "Zr", "Zr", "Zr", "Zr", "Zr", "Zr", "Zr", "Zr", "Zr", "Zr"], "cartesian_positions_angstrom": [[-2.331, 2.773, -14.731], [-9.859, 9.993, -14.3], [-0.178, 4.967, -14.578], [-3.982, 8.661, -14.487], [-6.153, 6.584, -14.504], [-7.631, 12.185, -14.22], [-4.3, 4.486, -13.047], [-2.197, 6.658, -12.99], [2.387, 3.876, -12.996], [-7.077, 9.386, -12.979], [-9.037, 6.922, -12.837], [0.265, 1.579, -12.754], [1.098, 6.323, -11.968], [-6.932, 5.087, -11.9], [-5.013, 7.701, -11.323], [-0.978, 4.138, -11.488], [-10.628, 9.167, -10.982], [-3.374, 5.442, -10.334], [-8.527, 11.601, -11.023], [-7.83, 8.298, -10.284], [-5.861, 10.461, -10.257], [1.688, 3.1, -10.226], [-1.16, 7.476, -10.221], [-0.948, 1.423, -9.983], [-0.411, 4.309, -8.716], [-3.509, 8.718, -8.672], [-12.077, 8.715, -8.452], [-9.406, 8.768, -8.102], [-5.071, 4.621, -8.042], [-0.048, 2.145, -7.02], [-8.704, 6.442, -6.947], [-8.687, 11.037, -6.955], [-0.019, 6.503, -7.053], [-4.384, 6.822, -6.858], [-6.555, 10.925, -5.408], [-2.185, 6.555, -5.408], [-6.555, 6.555, -5.408], [2.185, 2.185, -5.408], [-2.185, 2.185, -5.408], [-10.925, 8.74, -3.863], [-6.555, 4.37, -3.863], [-6.555, 8.74, -3.863], [2.185, 4.37, -3.863], [-2.185, 4.37, -3.863], [-4.37, 8.74, -2.318], [0.0, 4.37, -2.318], [-4.37, 4.37, -2.318], [-8.74, 8.74, -2.318], [-8.74, 13.11, -2.318], [-8.74, 6.555, -0.772], [0.0, 6.555, -0.772], [-4.37, 6.555, -0.772], [-8.74, 10.925, -0.772], [0.0, 2.185, -0.772], [-2.185, 6.555, 0.772], [2.185, 2.185, 0.772], [-2.185, 2.185, 0.772], [-6.555, 6.555, 0.772], [-6.555, 10.925, 0.772], [-6.555, 4.37, 2.318], [2.185, 4.37, 2.318], [-2.185, 4.37, 2.318], [-6.555, 8.74, 2.318], [-10.925, 8.74, 2.318], [0.0, 4.37, 3.863], [-8.74, 8.74, 3.863], [-8.74, 13.11, 3.863], [-4.37, 4.37, 3.863], [-4.37, 8.74, 3.863], [0.0, 6.555, 5.408], [-8.74, 10.925, 5.408], [0.0, 2.185, 5.408], [-4.37, 6.555, 5.408], [-8.74, 6.555, 5.408], [2.211, 2.182, 6.86], [-6.557, 6.514, 7.063], [-6.531, 10.864, 6.962], [-2.231, 2.296, 6.874], [-2.152, 6.604, 7.049], [1.881, 4.413, 8.203], [-11.003, 8.755, 8.395], [-6.514, 8.76, 8.631], [-2.08, 4.345, 8.592], [-2.328, 8.736, 8.729], [-0.316, 0.751, 9.382], [-4.32, 4.278, 9.982], [-8.869, 8.824, 9.966], [0.098, 3.485, 10.047], [-5.395, 8.393, 11.161], [-7.898, 6.596, 11.177], [-0.306, 6.298, 11.154], [-11.64, 9.923, 11.37], [-9.322, 11.877, 11.37], [-2.179, 8.458, 11.95], [1.543, 4.589, 12.468], [-7.866, 9.722, 12.478], [-4.212, 6.175, 12.67], [-0.692, 2.523, 13.02], [-10.291, 7.771, 13.057], [-4.643, 9.476, 13.72], [-3.481, 3.375, 13.63], [-1.253, 5.664, 13.822], [-6.836, 7.299, 13.816], [-10.617, 10.799, 14.025], [-8.548, 12.975, 14.054], [-5.842, 4.711, 15.152], [-7.158, 10.48, 15.482], [2.157, 5.52, 15.532], [-3.602, 6.974, 15.553], [0.078, 3.324, 15.762], [-9.304, 8.396, 15.736], [-9.985, 11.435, 16.826], [-0.619, 6.33, 16.675], [-8.576, 5.522, 16.732], [-12.228, 9.21, 16.901], [-2.814, 4.128, 16.659], [-6.361, 7.661, 16.776], [1.265, 4.478, 18.532], [-2.408, 8.103, 18.434], [-10.415, 7.342, 18.491], [-0.962, 2.247, 18.509], [-4.609, 5.889, 18.45], [-8.21, 9.561, 18.501], [-8.942, 12.477, 19.674], [-3.839, 3.041, 19.508], [-7.485, 6.639, 19.562], [-11.129, 10.306, 19.562], [-1.678, 5.213, 19.478], [-5.288, 8.814, 19.592], [-1.988, 1.18, 21.334], [-5.695, 4.81, 21.262], [-9.338, 8.483, 21.193], [0.199, 3.334, 21.204], [-3.479, 6.988, 21.278], [-7.146, 10.639, 21.291]]}}, {"contact_face": "(10-11)", "contact_strains_percent": [3.0, -2.6], "area_angstrom2": 57.3, "formula": "Al21Sb25Zr33", "electron_barrier_eV": 0.63, "hole_barrier_eV": 0.94, "interface_energy_J_per_m2": -0.23, "rough_electron_barriers_at_the_semiconductors_upper_and_lower_faces_from_the_field_in_its_middle_eV": [1.02, 0.24], "k_mesh": [4, 4, 1], "largest_force_eV_per_angstrom": 0.09, "relaxation_settled": true, "thickest_mixed_layer_angstrom": 2.8, "contact_atoms": 33, "contact_atoms_over_3.6_angstrom_from_the_semiconductors": 15, "structure_from_the_learned_potential": {"lattice_angstrom": [[4.37, 4.37, 0.0], [-8.74, 4.37, 0.0], [2.051, 0.696, 36.067]], "species": ["Zr", "Zr", "Zr", "Zr", "Zr", "Zr", "Sb", "Sb", "Zr", "Zr", "Sb", "Sb", "Al", "Al", "Al", "Sb", "Sb", "Sb", "Al", "Al", "Al", "Sb", "Sb", "Sb", "Al", "Al", "Al", "Sb", "Sb", "Sb", "Al", "Al", "Al", "Sb", "Sb", "Sb", "Al", "Al", "Al", "Sb", "Sb", "Sb", "Al", "Al", "Al", "Sb", "Sb", "Sb", "Al", "Zr", "Al", "Sb", "Sb", "Al", "Zr", "Zr", "Zr", "Zr", "Sb", "Zr", "Zr", "Zr", "Zr", "Zr", "Zr", "Zr", "Zr", "Zr", "Zr", "Zr", "Zr", "Zr", "Zr", "Zr", "Zr", "Zr", "Zr", "Zr", "Zr"], "cartesian_positions_angstrom": [[0.635, 5.317, -13.2], [3.398, 3.653, -13.16], [-2.349, 6.561, -12.761], [-4.388, 4.209, -12.686], [-7.333, 5.54, -12.639], [-1.44, 3.005, -12.634], [1.115, 3.413, -10.831], [-1.126, 0.98, -10.647], [-4.728, 6.767, -10.395], [0.304, 6.321, -10.348], [-2.449, 4.695, -10.299], [-6.307, 4.036, -10.257], [-0.269, 4.247, -8.56], [-8.431, 4.435, -8.511], [-4.348, 4.364, -8.434], [-4.4, 6.584, -6.98], [0.004, 2.174, -6.939], [-4.345, 2.124, -6.988], [-2.185, 2.185, -5.408], [-2.185, 6.555, -5.408], [2.185, 2.185, -5.408], [-2.185, 4.37, -3.863], [-6.555, 4.37, -3.863], [2.185, 4.37, -3.863], [-8.74, 4.37, -2.318], [0.0, 4.37, -2.318], [-4.37, 4.37, -2.318], [0.0, 2.185, -0.772], [-4.37, 2.185, -0.772], [-4.37, 6.555, -0.772], [-2.185, 6.555, 0.772], [-6.555, 6.555, 0.772], [-2.185, 2.185, 0.772], [-6.555, 4.37, 2.318], [2.185, 4.37, 2.318], [-2.185, 4.37, 2.318], [0.0, 4.37, 3.863], [-4.37, 4.37, 3.863], [0.0, 0.0, 3.863], [-4.37, 2.185, 5.408], [-4.37, 6.555, 5.408], [0.0, 2.185, 5.408], [-6.547, 6.568, 6.954], [-2.166, 2.238, 6.938], [-2.205, 6.487, 6.972], [1.829, 4.438, 8.412], [-2.424, 4.34, 8.54], [-6.305, 4.336, 8.504], [4.278, 4.379, 9.38], [-3.998, 2.892, 10.622], [-1.464, 4.875, 11.049], [-0.043, 2.152, 11.104], [-4.42, 6.763, 11.187], [-6.26, 4.641, 11.254], [1.813, 4.442, 11.358], [-1.895, 7.012, 13.084], [-3.898, 4.727, 13.235], [-0.043, 0.092, 13.312], [-3.531, 1.772, 13.39], [-6.579, 6.491, 13.465], [-0.926, 3.409, 13.587], [1.885, 4.39, 15.484], [-4.174, 6.986, 15.644], [-1.174, 5.696, 15.715], [-5.964, 4.408, 15.843], [-2.949, 3.155, 16.019], [0.126, 1.716, 16.032], [-3.414, 5.338, 18.13], [2.485, 2.376, 18.047], [-0.436, 3.904, 18.084], [-5.049, 2.647, 18.467], [-7.937, 4.074, 18.47], [-2.088, 1.19, 18.461], [-5.441, 4.824, 20.635], [0.397, 1.984, 20.567], [-2.612, 3.448, 20.525], [-2.781, 6.547, 20.895], [3.005, 3.645, 20.879], [0.072, 5.146, 20.937]]}, "structure_relaxed_in_r2scan": {"lattice_angstrom": [[4.37, 4.37, 0.0], [-8.74, 4.37, 0.0], [1.92, 0.692, 36.094]], "species": ["Zr", "Zr", "Zr", "Zr", "Zr", "Zr", "Sb", "Sb", "Zr", "Zr", "Sb", "Sb", "Al", "Al", "Al", "Sb", "Sb", "Sb", "Al", "Al", "Al", "Sb", "Sb", "Sb", "Al", "Al", "Al", "Sb", "Sb", "Sb", "Al", "Al", "Al", "Sb", "Sb", "Sb", "Al", "Al", "Al", "Sb", "Sb", "Sb", "Al", "Al", "Al", "Sb", "Sb", "Sb", "Al", "Zr", "Al", "Sb", "Sb", "Al", "Zr", "Zr", "Zr", "Zr", "Sb", "Zr", "Zr", "Zr", "Zr", "Zr", "Zr", "Zr", "Zr", "Zr", "Zr", "Zr", "Zr", "Zr", "Zr", "Zr", "Zr", "Zr", "Zr", "Zr", "Zr"], "cartesian_positions_angstrom": [[0.686, 5.168, -13.036], [3.455, 3.614, -13.076], [-2.292, 6.575, -12.774], [-4.389, 4.248, -12.715], [-7.295, 5.588, -12.714], [-1.472, 2.912, -12.75], [1.131, 3.314, -10.718], [-1.184, 0.966, -10.655], [-4.703, 6.661, -10.388], [0.302, 6.438, -10.32], [-2.381, 4.664, -10.381], [-6.338, 4.028, -10.301], [-0.253, 4.311, -8.511], [-8.439, 4.416, -8.499], [-4.329, 4.373, -8.476], [-4.393, 6.577, -6.977], [0.001, 2.182, -6.937], [-4.349, 2.167, -6.963], [-2.185, 2.185, -5.408], [-2.185, 6.555, -5.408], [2.185, 2.185, -5.408], [-2.185, 4.37, -3.863], [-6.555, 4.37, -3.863], [2.185, 4.37, -3.863], [-8.74, 4.37, -2.318], [0.0, 4.37, -2.318], [-4.37, 4.37, -2.318], [0.0, 2.185, -0.772], [-4.37, 2.185, -0.772], [-4.37, 6.555, -0.772], [-2.185, 6.555, 0.772], [-6.555, 6.555, 0.772], [-2.185, 2.185, 0.772], [-6.555, 4.37, 2.318], [2.185, 4.37, 2.318], [-2.185, 4.37, 2.318], [0.0, 4.37, 3.863], [-4.37, 4.37, 3.863], [0.0, 0.0, 3.863], [-4.37, 2.185, 5.408], [-4.37, 6.555, 5.408], [0.0, 2.185, 5.408], [-6.557, 6.594, 6.957], [-2.17, 2.217, 6.965], [-2.202, 6.478, 6.991], [1.751, 4.42, 8.443], [-2.478, 4.328, 8.553], [-6.385, 4.362, 8.474], [4.219, 4.365, 9.362], [-3.933, 2.723, 10.664], [-1.613, 4.81, 11.073], [0.019, 2.085, 11.114], [-4.314, 6.778, 11.22], [-6.19, 4.585, 11.2], [1.872, 4.39, 11.435], [-1.819, 6.947, 13.083], [-3.897, 4.663, 13.197], [0.011, 0.09, 13.4], [-3.464, 1.738, 13.457], [-6.533, 6.483, 13.455], [-0.865, 3.385, 13.561], [1.955, 4.384, 15.473], [-4.207, 7.003, 15.742], [-1.081, 5.641, 15.803], [-5.934, 4.372, 15.884], [-2.94, 3.206, 16.029], [0.184, 1.702, 16.065], [-3.365, 5.349, 18.166], [2.503, 2.325, 18.126], [-0.538, 3.858, 18.177], [-4.967, 2.692, 18.478], [-7.917, 4.1, 18.525], [-2.101, 1.138, 18.403], [-5.407, 4.85, 20.682], [0.38, 2.016, 20.622], [-2.545, 3.409, 20.635], [-2.651, 6.562, 20.914], [3.107, 3.672, 20.866], [0.181, 5.175, 20.894]]}}], "notes_on_the_results": {"notes": ["in cells 2, 3 and 4 the two interfaces together are rich in the semiconductor's anions, as the search could choose among a face's endings and add atoms; a real contact with fewer to draw on could have another barrier", "in all of its cells the two crystals have mixed, so the interface isn't abrupt: the barrier there is that of the mixed layer found, and not of the contact's own crystal and face, and the interface energy includes the heat of that reaction, as far as this thin cell and short search let it go", "the search could add or remove atoms at the chemical potentials given, as if from a reservoir, and the interface energy includes what that gained; had the two crystals been their only source, with pure elements left over, the same cells would give −0.21 J/m², or less if those elements reacted in turn"]}, "run_times": ["structure search with the learned potential PET-MAD, 5 runs (79 to 170 atoms): 265 to 855 s each on 16 vCPUs (AMD EPYC, Intel Xeon).", "r²SCAN relaxation in our DFT code, 4 runs (79 to 170 atoms): 451 to 716 s each on 16 vCPUs (AMD EPYC, Intel Xeon).", "r²SCAN single point in our DFT code (106 atoms): 816 s on 16 vCPUs (Intel Xeon).", "r²SCAN single point in our DFT code (170 atoms): 92 s on 60 vCPUs (AMD EPYC).", "r²SCAN single point in our DFT code, 2 runs (79 to 135 atoms): 95 to 125 s each on 16 vCPUs (AMD EPYC, Intel Xeon)."]}